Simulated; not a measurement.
{"formula": "NdAgP4O12", "space_group": "P2_1/c", "property": "band gap", "method": {"name": "HSE06, without phonons or spin–orbit coupling", "program": "our DFT code", "known_error": "In our tests on crystals other than halides to which it gave 4 to 6 eV, HSE06 missed 14 measured band gaps by 0.4 eV on average, nearly always too narrow, and 28 edges of absorption by as much, either way."}, "notes": ["Real 4f levels can lie within the gap, and absorb light below it.", "Coordinates of k are in the reciprocal axes of the conventional cell.", "The remaining notes are on the crystal's structure and ground state.", "Nd is calculated as trivalent, with its 4f electrons held in the core, so their moment and levels are left out. Its PAW file is pslibrary's, regenerated with an added f projector that was set by agreement with VASP."], "structure": {"cell": {"a": 7.275, "b": 13.174, "c": 12.279, "beta": 125.76}, "sites": [["Ag", "4e", 0.0658, 0.2254, 0.067], ["Nd", "4e", 0.4631, 0.2167, 0.9767], ["P", "4e", 0.0078, 0.5994, 0.2548], ["P", "4e", 0.1147, 0.6142, 0.7365], ["P", "4e", 0.3418, 0.6273, 0.1949], ["P", "4e", 0.4328, 0.0888, 0.6988], ["O", "4e", 0.0778, 0.514, 0.7931], ["O", "4e", 0.0967, 0.622, 0.1654], ["O", "4e", 0.0945, 0.1428, 0.8968], ["O", "4e", 0.1937, 0.6044, 0.4015], ["O", "4e", 0.1963, 0.1647, 0.2964], ["O", "4e", 0.2141, 0.6902, 0.8462], ["O", "4e", 0.2968, 0.5795, 0.7105], ["O", "4e", 0.3259, 0.7102, 0.1068], ["O", "4e", 0.3494, 0.1597, 0.584], ["O", "4e", 0.3549, 0.5225, 0.1344], ["O", "4e", 0.365, 0.1079, 0.7904], ["O", "4e", 0.4791, 0.1321, 0.1581]], "relaxed_in": "r²SCAN", "starting_structure": "a measured one from the Crystallography Open Database"}, "values": {"band_gap_eV": 5.73, "gap_type": "direct", "valence_top_at": "Γ", "conduction_bottom_at": "Γ", "least_direct_gap_eV": 5.73}, "ground_state": {"method": "r²SCAN", "program": "our DFT code", "energy_above_hull_meV_per_atom": 0, "band_gap_eV": 4.33, "magnetic_order_without_4f_moments": "none"}, "notes_on_the_results": {"notes": ["The valence bands are as high at the zone-boundary point k = (0, 0.5, 0), to within 0.01 eV."]}, "run_times": {"this_property": ["Our DFT code, HSE06 single point with band energies (72 atoms, 6 k-points, bands at 7 k-points): 11 min on 32 vCPUs (AMD EPYC)."]}}